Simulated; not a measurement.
{"formula": "La2Si3O9", "space_group": "C2/m", "property": "orbital make-up of the electronic states", "method": {"name": "r²SCAN, with Löwdin's projections of the states", "program": "our DFT code", "known_error": "In our tests on 61 crystals, our DFT code and VASP agreed within 0.05 eV on a centre and 1 point on a share nine times in ten, but another choice of orbitals often changes a share by 10 to 60% of itself, and typically moves a centre by 0.1 eV, or by 0.3 for an early metal's d and 0.7 for a metal's p."}, "notes": ["Our DFT code projects the states on free atoms' orbitals, made orthogonal by Löwdin's method, and our own script averages over energy, so counts and shares are approximate.", "A shell's centre is the mean energy of the middle 80% of its filled states, over all its element's atoms, and its marks are the means around their 10% and 90% points. Its count includes its share of the bonds, so a formally empty shell has one too.", "What a shell has below the lowest energy that is counted, as in the 2s bands of N, O and F, is left out, so its count can be short.", "Energies are from the valence-band top, and states are counted down to −12 eV. A shell may have gaps between its marks, so its centre is a mean and needn't be a level. Weight in a distant band can pull a mark far out, and the centre too.", "The shares of the highest filled and the lowest empty state are means over any states that are degenerate with them. Those within 0.3 eV can differ, since a flatter band nearby can outweigh that state.", "The rest of the states lies in shells that aren't named, such as most elements' outer s, or in no orbital, as between the atoms. Most metals' empty p shells aren't projected on, so their neighbours' counts and shares take in part of that weight.", "The d shell of La is wide enough to take in part of the neighbours' states, so its weight in the filled states can be too high.", "The f shell of La is empty in the free atom, so its count is mixed in from other states, and its weight in the filled states depends much on the projection.", "r²SCAN puts the empty f levels of La too low, so their share of the lowest empty states can be too high.", "The remaining notes are on the crystal's structure and ground state.", "The gap in r²SCAN is typically 20 to 30% too narrow, by our tests."], "caution": "The crystal's structure or ground state is in some doubt; see the notes after the results.", "structure": {"cell": {"a": 16.622, "b": 5.489, "c": 7.393, "beta": 111.34}, "sites": [["La", "4i", 0.1135, 0, 0.7141], ["La", "4i", 0.2102, 0, 0.3297], ["Si", "4g", 0, 0.2367, 0], ["Si", "4i", 0.3314, 0, 0.9566], ["Si", "4i", 0.4316, 0, 0.5732], ["O", "4h", 0, 0.2976, 0.5], ["O", "4i", 0.0222, 0, 0.1703], ["O", "4i", 0.2635, 0, 0.7374], ["O", "4i", 0.2877, 0, 0.1154], ["O", "4i", 0.4762, 0, 0.8238], ["O", "8j", 0.1083, 0.254, 0.0135], ["O", "8j", 0.1436, 0.2792, 0.4876]], "relaxed_in": "r²SCAN", "starting_structure": "a calculated one from the Alexandria database"}, "values": {"filled_shells": {"La 5d": {"electrons_per_atom": 1.1, "centre_eV": -2.77, "lower_mark_eV": -5.3, "upper_mark_eV": -0.9}, "La 4f": {"electrons_per_atom": 0.2, "centre_eV": -1.73, "lower_mark_eV": -4.5, "upper_mark_eV": -0.3}, "Si 3p": {"electrons_per_atom": 0.9, "centre_eV": -4.82, "lower_mark_eV": -7.1, "upper_mark_eV": -2.4}, "O 2p": {"electrons_per_atom": 5.0, "centre_eV": -2.71, "lower_mark_eV": -6.1, "upper_mark_eV": -0.7}}, "shares_within_0.3_eV_of_the_valence_band_top_percent": {"O 2p": 91, "La 5d": 4, "La 4f": 2, "the rest": 3}, "shares_within_0.3_eV_of_the_conduction_band_bottom_percent": {"La 4f": 91, "La 5d": 6, "O 2p": 1, "Si 3p": 1, "the rest": 1}, "shares_of_the_highest_filled_state_percent": {"O 2p": 93, "La 4f": 3, "La 5d": 2, "the rest": 1}, "shares_of_the_lowest_empty_state_percent": {"La 4f": 53, "La 5d": 40, "O 2p": 3, "the rest": 3}}, "ground_state": {"method": "r²SCAN", "program": "our DFT code", "energy_above_hull_meV_per_atom": 72, "magnetic_order": "none"}, "notes_on_the_results": {"notes": ["The remaining notes are on the crystal's structure and ground state.", "Another structure of this formula, one from the Materials Project in space group P6_3/m, lies 29 meV per atom below the crystal."]}, "run_times": {"this_property": ["Our DFT code, r²SCAN single point with density of states (28 atoms, 100 k-points, 968-point k-mesh for the density of states): 63 s on 16 vCPUs (AMD EPYC)."]}}